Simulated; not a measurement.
{"formula": "Ra2PaAmO6", "space_group": "Fm-3m", "property": "refractive index and optical absorption", "method": {"name": "r²SCAN by independent particles, moved to HSE06's gap, without excitons, local fields, phonons or spin–orbit coupling", "program": "dft", "known_error": "We have no test on magnets, and in our tests on 54 other crystals with direct gaps over 1.2 eV, it missed the refractive index measured below the gap by 3% on average."}, "notes": ["Spin–orbit coupling, which is left out, splits a partly filled f shell, and may change the gap and this spectrum markedly.", "The onsets share the error of HSE06's gap. We have no test on such magnets, and in our tests on four magnetic dioxides of actinides HSE06 missed the measured gap by 0.3 eV on average.", "The remaining notes are on the crystal's structure and ground state.", "Nearly all the compounds of Am and Ra from which the hull is built are copies of like elements' compounds, so a missing competing phase is likelier than usual.", "Few compounds of Pa have been made, so a missing competing phase is likelier than usual.", "A partly filled 5f shell has several states in r²SCAN, and a calculation can end in one that is up to 0.1 eV per atom above the lowest, with another gap and another ranking of the magnetic orders. In our tests against measurement, r²SCAN bound trivalent americium too weakly, by about 0.8 eV for each Am atom, and tetravalent by 0.4. So it can make americium divalent where it really isn't.", "The ground state's moments on americium are the spins alone, without the orbital moments that spin–orbit coupling brings. In trivalent americium, the usual kind, the orbital moment cancels the spin, so americium may really have no moment.", "r²SCAN puts the filled 5f levels of americium too high and the empty ones too low, so the real gap may be much wider than r²SCAN's, as it was by 1.5 to 2 eV in our tests of three dioxides.", "With spin–orbit coupling a gap in r²SCAN is usually too narrow, so it needn't be nearer the real one than the gap without.", "r²SCAN can choose the wrong magnetic order, or give one to a crystal that really has none."], "caution": "Some of these results are doubtful; see the notes after them.", "values": {"refractive_index_at_long_wavelengths": 1.97, "electronic_permittivity": 3.86, "refractive_index_at_589_nm": 2.0, "abbe_number": 34, "onset_of_direct_absorption_at_1_per_μm_eV": 3.29, "onset_above_band_gap_eV": 0.18, "onset_of_direct_absorption_at_10_per_μm_eV": 3.29, "direct_absorption_at_589_nm_per_μm": 0, "efficiency_of_an_ideal_solar_cell_0.5_μm_thick_by_direct_absorption_percent": 0.5}, "structure": {"cell": {"a": 8.995}, "sites": [["Ra", "8c", 0.25, 0.25, 0.25], ["Pa", "4a", 0, 0, 0], ["Am", "4b", 0.5, 0.5, 0.5], ["O", "24e", 0.242, 0, 0]], "relaxed_in": "r²SCAN", "starting_structure": "a guess, made by putting other elements into another crystal's structure, with its cell estimated from like compounds, by learned potentials and a fit to DFT's volumes"}, "ground_state": {"method": "r²SCAN", "program": "dft", "energy_above_hull_meV_per_atom": 0, "magnetic_order": "antiferromagnetic", "kind_of_order_is_decided_in_this_method": false}, "notes_on_the_results": {"notes": ["Every transition is moved up by 2.49 eV, which makes the least direct gap 3.29 eV, as in HSE06. The band gap in HSE06 is 3.11 eV, and without phonons nothing is absorbed between the two.", "The transition across r²SCAN's least direct gap is weak: its Kane energy 2|p|²/m is 0.01 eV, as a mean over polarisations. That is summed over the 2 transitions within about 0.03 eV of the lowest. No transition at that point up to 3.0 eV higher has a mean Kane energy of 1 eV. But absorption is strong just above that gap, so the transition across the least direct gap doesn't describe the edge.", "Some polarisation reaches 1 per μm at 3.29 eV, but from 4.14 to 4.60 eV none does, and only at 4.60 eV do they all. In between, the strongest absorption falls back to 0.00 per μm, at 3.49 eV.", "Up to 10 eV, the mean ε₂, smoothed by 0.1 eV, has peaks of 1.0 at 4.7 eV, 2.2 at 5.6 eV, 1.6 at 6.1 eV and 4.0 at 8.8 eV.", "Sunlight (AM1.5G) offers 1.3 mA/cm² above the band gap of 3.11 eV, of which a film 500 nm thick on a mirror, with no reflection at its front, absorbs 0.2 by direct transitions. With only the radiative loss of a perfect absorber with that gap, a film's efficiency would be 0.5%. That is as uncertain as the absorption near the edge.", "The shift exceeds the gap that it corrects, so the strength of the absorption near the edge is uncertain. Where that absorption is strong, the index is uncertain too, even at long wavelengths. In a magnet one shift for all transitions is crude, and those within an ion's own shell, which colour many such crystals, are missing. Its magnetic order, with its orbitals, has less symmetry than the given structure, and so adds to any difference between polarisations. Domains, or warmth, would average that part out. With Pa and Am, spin–orbit coupling could lower the edge by anything from almost nothing to about 1.2 eV, and no value from this spectrum is corrected for that. If p, d or f levels of Pa and Am form a band edge, spin–orbit coupling mixes them, which can brighten a weak or forbidden transition, though not one that parity forbids, and can shrink the spread between polarisations. r²SCAN misplaces the f levels of Pa and Am, so the transitions from or to them are unreliable.", "The order of its spins splits polarisations that the given structure makes alike, so the spread of the onsets is unsure, and the birefringence may owe something to that order.", "A weaker band lies below the main absorption, and the onset at 1 per μm may be either's.", "The remaining notes are on the crystal's structure and ground state.", "The magnetic order is undecided, since the lowest states are too close to rank with confidence.", "The gap depends on the order: in r²SCAN and on the same k-points, another state, with a net moment of 6.0 μB per formula unit, has a gap that is 0.14 eV narrower.", "In its magnetic order, a distortion strains the crystal by up to 0.7% and shifts atoms by up to 0.05 Å, which is averaged out in the structure that is given."]}, "run_times": {"this_property": ["HSE06 single point with band energies, 2 runs (20 atoms, 16 k-points, spin-polarised): 4.0 min (bands at 3 k-points) and 9.5 min (bands at 4 k-points) on 32 vCPUs.", "PBEsol+U single point, 2 runs (20 atoms, 16 k-points, spin-polarised): 20 to 38 s each on 4 vCPUs (Intel Xeon).", "PBEsol+U search for the lowest filling of the orbitals (20 atoms, 16 k-points, spin-polarised, light settings): 68 s on 4 vCPUs (Intel Xeon).", "r²SCAN single point with independent-particle optics, 2 runs (20 atoms, 108 k-points, spin-polarised): 13 s (1 k-point for the optics, 96 empty bands) and 25 min (140 empty bands, k·p interpolation between the k-points) on 16 vCPUs.", "Together these used 14 vCPU-hours."]}}